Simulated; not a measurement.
{"formula": "La3Co3Sn", "space_group": "P6_3/m", "property": "orbital make-up of the electronic states", "method": {"name": "r²SCAN, with Löwdin's projections of the states", "program": "our DFT code", "known_error": "In our tests on 61 crystals, our DFT code and VASP agreed within 0.05 eV on a centre and 1 point on a share nine times in ten, but another choice of orbitals often changes a share by 10 to 60% of itself, and typically moves a centre by 0.1 eV, or by 0.3 for an early metal's d and 0.7 for a metal's p."}, "notes": ["Our DFT code projects the states on free atoms' orbitals, made orthogonal by Löwdin's method, and our own script averages over energy, so counts and shares are approximate.", "A shell's centre is the mean energy of the middle 80% of its filled states, over all its element's atoms, and its marks are the means around their 10% and 90% points. Its count includes its share of the bonds, so a formally empty shell has one too.", "Energies are from the Fermi level, and states are counted down to −12 eV, or −17 for La 5d, Sn 5s and Sn 5p. A shell may have gaps between its marks, so its centre is a mean and needn't be a level. Weight in a distant band can pull a mark far out, and the centre too.", "Densities of states are of both spins, and are converged to about 5%, except beside narrow peaks and in dips. Those at the Fermi level are averaged over about 0.1 eV, so beside a steep edge they take in its tail.", "The rest of the states lies in shells that aren't named, such as most elements' outer s, or in no orbital, as between the atoms. Most metals' empty p shells aren't projected on, so their neighbours' counts and shares take in part of that weight.", "The d shell of La is wide enough to take in part of the neighbours' states, so its weight in the filled states and at the Fermi level can be too high.", "The f shell of La is empty in the free atom, so its count is mixed in from other states, and its weight in the filled states and at the Fermi level depends much on the projection.", "These states are calculated without spin–orbit coupling, which would split Sn 5p.", "The remaining notes are on the crystal's structure and ground state.", "r²SCAN puts the magnetic metals Cr, Fe and Co too low in energy beside many of their compounds, so one that has been made can seem unstable, most of all where that element is among its competing phases.", "r²SCAN can give a metal moments that are too large, or that the real one lacks, and can choose the wrong order."], "caution": "The crystal's structure or ground state is in some doubt; see the notes after the results.", "structure": {"cell": {"a": 10.222, "c": 3.844}, "sites": [["La", "6h", 0.3784, 0.0605, 0.25], ["Co", "6h", 0.0179, 0.8708, 0.25], ["Sn", "2c", "1/3", "2/3", 0.25]], "relaxed_in": "r²SCAN", "starting_structure": "a calculated one from the Alexandria database"}, "values": {"filled_shells": {"La 5d": {"electrons_per_atom": 2.3, "centre_eV": -1.62, "lower_mark_eV": -4.4, "upper_mark_eV": -0.3}, "La 4f": {"electrons_per_atom": 0.2, "centre_eV": -1.27, "lower_mark_eV": -3.3, "upper_mark_eV": -0.2}, "Co 3d": {"electrons_per_atom": 7.8, "centre_eV": -2.45, "lower_mark_eV": -4.3, "upper_mark_eV": -0.8}, "Sn 5s": {"electrons_per_atom": 1.5, "centre_eV": -6.91, "lower_mark_eV": -7.4, "upper_mark_eV": -5.3}, "Sn 5p": {"electrons_per_atom": 2.9, "centre_eV": -1.58, "lower_mark_eV": -2.7, "upper_mark_eV": -0.6}}, "states_at_the_fermi_level_per_eV_per_atom": 0.73, "mean_states_per_eV_per_atom_in_ranges_from_the_fermi_level": {"−1.5 to 0 eV": 1.07, "−0.3 to 0 eV": 0.97, "0 to 0.3 eV": 0.97, "0 to 1.5 eV": 1.15}, "shares_at_the_fermi_level_percent": {"La 5d": 37, "Co 3d": 37, "Sn 5p": 9, "La 4f": 4, "the rest": 12}, "states_at_the_fermi_level_per_eV_per_atom_of_its_element": {"La 5d": 0.63, "La 4f": 0.069, "Co 3d": 0.62, "Sn 5s": 0.024, "Sn 5p": 0.47}}, "ground_state": {"method": "r²SCAN", "program": "our DFT code", "energy_above_hull_meV_per_atom": 146, "magnetic_order": "antiferromagnetic", "kind_of_order_is_decided_in_this_method": false}, "notes_on_the_results": {"notes": ["Within 1.5 eV of the Fermi level the density of states, per eV and atom and averaged over about 0.1 eV, is highest (1.44) at −1.40 eV. Within 1.5 eV of the Fermi level it is lowest (0.65) at −0.55 eV.", "The remaining notes are on the crystal's structure and ground state.", "The magnetic order is undecided, since the lowest states are too close to rank with confidence.", "In its magnetic order, a distortion strains the crystal by up to 0.2% and shifts atoms by up to 0.04 Å, which is averaged out in the structure that is given."]}, "run_times": {"this_property": ["Our DFT code, r²SCAN single point with density of states (28 atoms, 108 k-points, 476-point k-mesh for the density of states, spin-polarised): 20 min on 16 vCPUs (Intel Xeon)."]}}